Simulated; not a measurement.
{"formula": "Sr2Cu2CoO2S2", "space_group": "I4/mmm", "property": "Raman spectrum", "method": {"name": "harmonic modes at Γ, from force constants by displacements in r²SCAN", "program": "The DFT code, with our own scripts for the modes and their symmetries", "known_error": "In our tests on 11 magnets with a gap, ten of them with a U, half of 62 measured Raman lines were met within 1.2%, and nine in ten within 3.8%."}, "notes": ["The magnetic order has less symmetry than the atoms, and the modes are averaged over its domains, so any splitting that it causes is left out.", "Scattering by magnons is left out.", "The remaining notes are on the crystal's structure and ground state.", "r²SCAN can choose the wrong magnetic order, or give one to a crystal that really has none.", "r²SCAN puts the magnetic metals Cr, Fe and Co too low in energy beside many of their compounds, so this crystal's energy above the hull may be too high."], "caution": "The crystal's structure or ground state is in some doubt; see the notes after the results.", "structure": {"cell": {"a": 3.94, "c": 18.192}, "sites": [["Sr", "4e", 0, 0, 0.4076], ["Cu", "4d", 0, 0.5, 0.25], ["Co", "2a", 0, 0, 0], ["O", "4c", 0, 0.5, 0], ["S", "4e", 0, 0, 0.174]], "relaxed_in": "r²SCAN", "starting_structure": "a measured one from the Crystallography Open Database"}, "values": {"lines_allowed_by_symmetry": 6, "strongest_line_cm-1": null, "strongest_line_percent_of_area": null, "strongest_line_efficiency_1e-9_per_cm_per_sr": null, "total_efficiency_1e-9_per_cm_per_sr": null, "lines": [{"frequency_cm-1": 70, "symmetry": "Eg", "kinetic_energy_and_motion": "Cu 82%"}, {"frequency_cm-1": 93, "symmetry": "B1g", "kinetic_energy_and_motion": "Cu 100%"}, {"frequency_cm-1": 108, "symmetry": "Eg", "kinetic_energy_and_motion": "Sr 93%"}, {"frequency_cm-1": 187, "symmetry": "A1g", "kinetic_energy_and_motion": "Sr 93%"}, {"frequency_cm-1": 229, "symmetry": "Eg", "kinetic_energy_and_motion": "S 86%"}, {"frequency_cm-1": 275, "symmetry": "A1g", "kinetic_energy_and_motion": "S 93%"}], "optical_modes_by_where_symmetry_allows_them": {"Raman": "2A1g + B1g + 3Eg", "infrared": "4A2u + 5Eu", "neither Raman nor infrared": "B2u"}}, "ground_state": {"method": "r²SCAN", "program": "dft", "energy_above_hull_meV_per_atom": 65, "magnetic_order": "antiferromagnetic"}, "notes_on_the_results": {"notes": ["The lines' areas aren't calculated. The DFT code gives a magnet's only in a GGA, and in PBEsol without a U this one has no gap, or almost none.", "A separate calculation of its harmonic spectrum, by frozen waves, found no imaginary mode at its own wavevectors.", "The remaining notes are on the crystal's structure and ground state.", "In its magnetic order, a distortion strains the crystal by up to 0.9%, which is averaged out in the structure that is given.", "Without a U, the gap in r²SCAN of a compound with moments on an open d shell can be several times too narrow."]}, "run_times": {"this_property": ["r²SCAN finite-difference Γ-point phonons with their ground state (18 atoms, 120 k-points, spin-polarised): 25 min on 16 vCPUs (AMD EPYC).", "PBEsol single point (18 atoms, 36 k-points, spin-polarised): 15 s on 4 vCPUs (AMD EPYC).", "Together these used 6.7 vCPU-hours."]}}